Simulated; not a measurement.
{"formula": "LuTa7O19", "space_group": "P-6c2", "property": "large polarons", "method": {"name": "r²SCAN, by Fröhlich's model and Feynman's solution of it, from the band masses, the Born charges and the vibrations at Γ", "program": "dft", "known_error": "In our tests on six simple semiconductors and halides, the electrons' coupling lay within 20% of the value that follows from measurements in five (listed by Devreese, arXiv:cond-mat/0004497) and was half of it in CuCl (whose measured phonon we took from memory), and holes, edges of d or f bands and compounds of Pb, Bi or Po weren't tested."}, "notes": ["Spin–orbit coupling is left out. Where an edge is made of the levels of Ta, other than s levels, it can change that carrier's mass severalfold, and the other values change with the mass.", "r²SCAN puts lutetium's filled 4f level too high, which may make the holes too heavy. In our tests on 66 wide-gap oxides of Lu, their conductivity mass in r²SCAN was typically 1.5 times that on HSE06's bands, and in 20 it was over twice that.", "Masses are in electron masses, at the polar phonons' energy from each band edge, and α is the Fröhlich coupling. The model leaves out short-range forces, which can trap a carrier whatever its α.", "Here k is in the reciprocal vectors of the cell that is given.", "The remaining notes are on the crystal's structure and ground state.", "In a wide-gap oxide of Ti, V, Nb, Ta, Mo or W, the gap in r²SCAN is typically 0 to 15% below the measured edge of absorption, by our tests.", "With spin–orbit coupling a gap in r²SCAN is usually too narrow, so it needn't be nearer the real one than the gap without."], "caution": "The crystal's structure or ground state is in some doubt; see the notes after the results.", "structure": {"cell": {"a": 6.202, "c": 19.881}, "sites": [["Lu", "2a", 0, 0, 0], ["Ta", "2c", "1/3", "2/3", 0], ["Ta", "12l", 0.0268, 0.333, 0.1556], ["O", "4g", 0, 0, 0.1314], ["O", "4h", "1/3", "2/3", 0.1654], ["O", "6k", 0.0457, 0.2909, 0.25], ["O", "12l", 0.0963, 0.3742, 0.0554], ["O", "12l", 0.4206, 0.0869, 0.6531]], "relaxed_in": "r²SCAN", "starting_structure": "a calculated one from the Materials Project"}, "values": {"electron_frohlich_coupling": 5.04, "electron_polaron_binding_meV": 429, "electron_polaron_mass_m_e": null, "hole_frohlich_coupling": null, "hole_polaron_binding_meV": null, "hole_polaron_mass_m_e": null, "mean_longitudinal_polar_phonon_meV": 80}, "ground_state": {"method": "r²SCAN", "program": "dft", "energy_above_hull_meV_per_atom": 5, "magnetic_order": "none"}, "notes_on_the_results": {"notes": ["ε∞ is 5.06 and ε₀ is 40.6, and 1/ε∞ − 1/ε₀, as a mean over directions, is 0.172. The longitudinal polar modes that screen most lie between 47 and 118 meV.", "Electrons, at a point near k = (0.29, 0.24, 0): the conductivity mass is 3.9, and α uses ⟨√m⟩² = 4.8. Summed over the polar modes, α is 5.04, and with a mean phonon of 79 meV the length √(ħ/2mω) is 3.2 Å. The polaron is bound by 429 meV, and its mass is 32. With the band's anisotropy, the coupling adds to the polaron's mass, to first order, as α = 7.28 would in a round band. By direction and band, the masses run from about 1.1 to 34 or more, so one mass stands for them only roughly. The polaron's mass counts as no value, since at so strong a coupling it rises steeply with any error in α, and the carrier may trap itself.", "Holes, at Γ: the conductivity mass is 6.4, and α uses ⟨√m⟩² = 4.5, over 2 bands. Summed over the polar modes, α is 4.85, and with a mean phonon of 80 meV the length √(ħ/2mω) is 3.3 Å. The polaron is bound by 416 meV, and its mass is 24. The bands' mixing, which is left out, would make the polaron heavier. By direction and band, the masses run from about 2.8 to 9.8 or more, so one mass stands for them only roughly. So heavy a carrier, with so short a length, may really be a small polaron, which this model doesn't describe. Many carriers would lie further from the edge than the band was followed, so the conductivity mass and the polaron's mass are rough. The band is no ellipsoid, and by a rough estimate its warping could change the polaron's mass by over a fifth. None of these numbers for the holes counts as a value, since in r²SCAN another valley at K, or a flat stretch of the band, lies within 0.05 eV of their edge, and the model leaves that out.", "Each band within 0.12 eV of an edge is calculated out to 0.4 Å⁻¹ from it, and interpolated smoothly between the calculated directions. The conductivity mass is from the carriers' mean squared speed in those bands, by Boltzmann's weights. Their kT is set to two fifths of the phonons' energy, so that a parabolic band's current would be carried at that energy.", "For the coupling and the range of masses, a band is taken as a parabola in each direction, which understates α and the polaron's mass where it flattens further out. Where it doesn't reach the phonons' energy, the parabola is fitted where it comes nearest to that, and is rough. In the coupling, a split-off band counts by its Boltzmann factor at 300 K, or is left out if it's over 0.04 eV away and flat in some direction. A polaron's mass is the conductivity mass times the factor that Feynman's whole solution gives for the ellipsoid that best fits its band.", "The remaining notes are on the crystal's structure and ground state.", "The ground state's band edges weren't searched for again with spin–orbit coupling, so its gap with that may be too wide."]}, "run_times": {"this_property": ["r²SCAN DFPT Γ-point phonons, permittivity and Born charges with their ground state (54 atoms, 32 k-points, further k-points of its own for the field's response): 4.8 min on 16 vCPUs (AMD EPYC).", "r²SCAN single point with band energies, 5 runs (54 atoms, 32 k-points): from 14 s (bands at 1 k-point) to 3.3 min (bands at 197 k-points) on 16 vCPUs (AMD EPYC), summing to 5.0 min.", "r²SCAN single point with band energies (54 atoms, 32 k-points, bands at 1 k-point): 34 s on 4 vCPUs (Intel Xeon 6975P-C).", "Together these used 2.6 vCPU-hours."]}}